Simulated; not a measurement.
{"formula": "K2PdHgH6", "space_group": "Fm-3m", "property": "band gap", "method": {"name": "HSE06, without phonons or spin–orbit coupling, but for the values that name the coupling", "program": "dft", "known_error": "In our tests on nine compounds of Pd, Pt or Ir without moments, none an oxide, fluoride or chloride, HSE06 missed the measured gap by 0.3 eV on average, either way."}, "notes": ["The change that spin–orbit coupling makes to the gap is from HSE06 made self-consistent with it.", "Coordinates of k are in the reciprocal axes of the conventional cell."], "values": {"band_gap_eV": 1.58, "gap_type": "direct", "valence_top_at": "L", "conduction_bottom_at": "L", "least_direct_gap_eV": 1.58, "band_gap_with_spin_orbit_eV": 1.34, "least_direct_gap_with_spin_orbit_eV": 1.34}, "structure": {"cell": {"a": 8.337}, "sites": [["K", "8c", 0.25, 0.25, 0.25], ["Pd", "4a", 0, 0, 0], ["Hg", "4b", 0.5, 0.5, 0.5], ["H", "24e", 0.1972, 0, 0]], "relaxed_in": "r²SCAN", "starting_structure": "a calculated one from the Alexandria database"}, "ground_state": {"method": "r²SCAN", "program": "dft", "energy_above_hull_meV_per_atom": 35, "band_gap_eV": 1.32, "band_gap_with_spin_orbit_eV": 1.08, "magnetic_order": "none"}, "notes_on_the_results": {"notes": ["The conduction bands are as low at a point near k = (0.48, 0.48, 0.06), to within 0.01 eV."]}, "run_times": {"this_property": ["HSE06 single point with band energies, 2 runs (10 atoms): 8 s (3×3×3 k-mesh, bands at 2 k-points) and 12 s (5×5×5 k-mesh, bands at 3 k-points) on 16 vCPUs (Intel Xeon).", "HSE06+SOC single point with band energies (10 atoms, 3×3×3 k-mesh, bands at 2 k-points): 33 s on 16 vCPUs (Intel Xeon).", "Together these used 14 vCPU-minutes."]}}